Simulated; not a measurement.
{"formula": "La2CoAlO6", "space_group": "R-3", "property": "refractive index and optical absorption", "method": {"name": "r²SCAN+U by independent particles, moved to HSE06's gap, without excitons, local fields, phonons or spin–orbit coupling", "program": "dft"}, "notes": ["r²SCAN+U misplaces the f levels of La, so the transitions from or to them are unreliable.", "The onsets share the error of HSE06's gap. In our tests on eight compounds of Cr, Fe, Co or Ni without moments, HSE06's gap was always wider than the measured one, by 0.5 to 2.3 eV, about as much as it lay above plain r²SCAN's.", "Coordinates of k are in the reciprocal axes of the conventional cell.", "The remaining notes are on the crystal's structure and ground state.", "In a compound of low-spin Fe, Co or Ni without moments, the gap in r²SCAN+U can be too wide as well as too narrow."], "caution": "Some of these results are doubtful; see the notes after them.", "structure": {"cell": {"a": 5.379, "c": 13.082}, "sites": [["La", "6c", 0, 0, 0.2498], ["Co", "3a", 0, 0, 0], ["Al", "3b", 0, 0, 0.5], ["O", "18f", 0.002, 0.4641, 0.2495]], "relaxed_in": "r²SCAN+U (U = 2.3 eV on Co)", "starting_structure": "a calculated one from the Alexandria database"}, "values": {"refractive_index_at_long_wavelengths": 2.16, "electronic_permittivity": 4.67, "refractive_index_at_589_nm": 2.21, "refractive_index_at_589_nm_by_polarisation": {"across c": 2.22, "along c": 2.2}, "birefringence_at_long_wavelengths": 0.019, "birefringence_at_589_nm": 0.021, "abbe_number": 30, "onset_of_direct_absorption_at_1_per_μm_eV": 4.23, "onset_above_band_gap_eV": 0.23, "onset_of_direct_absorption_at_10_per_μm_eV": 4.77, "direct_absorption_at_589_nm_per_μm": 0, "efficiency_of_an_ideal_solar_cell_0.5_μm_thick_by_direct_absorption_percent": 0.0}, "ground_state": {"method": "r²SCAN+U", "program": "dft", "energy_above_hull_meV_per_atom": 0, "magnetic_order": "none"}, "notes_on_the_results": {"notes": ["The shift to HSE06's gap, of 1.33 eV, is probably set by d or f levels. It would then be false for the other transitions, and this spectrum far from the real one.", "Every transition is moved up by 1.33 eV, which makes the least direct gap 3.99 eV, as in HSE06. That is also its band gap.", "The transition across r²SCAN+U's least direct gap, at the zone-boundary point k = (0, 0.5, 1), is forbidden or nearly so: its Kane energy 2|p|²/m is under 0.01 eV. No transition at that point up to 3.0 eV higher has a mean Kane energy of 1 eV.", "The polarisations' onsets lie close together: their spread, from where one reaches 1 per μm to where all do, is 0.03 eV.", "Up to 11 eV, the mean ε₂, smoothed, has peaks of 3.4 at 5.1 eV and 7.4 at 7.7 eV.", "If this gap lies between the filled and the empty d levels of Co, HSE06 may overstate it, since in pyrite it sets such levels over 1 eV farther apart than GW does (Zhang and Jiang, 2021, Front. Chem. 9, 747972). The onsets would then be too high, and the index too low.", "The remaining notes are on the crystal's structure and ground state.", "In its magnetic order, a distortion shifts atoms by up to 0.02 Å, which is averaged out in the structure that is given."], "on_the_method": {"known_error": "In our test on pyrite, in which so large a shift was set by d levels, this method put the edge of absorption over 1 eV too high."}}, "run_times": {"this_property": ["HSE06 single point with band energies (10 atoms, 108 k-points, bands at 4 k-points): 18 s on 16 vCPUs (AMD EPYC).", "r²SCAN+U single point with independent-particle optics, 2 runs (10 atoms, 7×7×7 k-mesh): 18 s (1 k-point for the optics, 45 empty bands) and 3.0 min (56 empty bands) on 16 vCPUs (AMD EPYC).", "Together these used 58 vCPU-minutes."]}}